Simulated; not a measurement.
{"material": "Pnma GeSe(001) on P-4m2 Ga₂AsP(100) [zincblende (110)]", "family": "junctions of semiconductors and insulators", "design": {"substrate": "Ga2AsP", "film": "GeSe", "fit": 1}, "method": "One abrupt interface between two stoichiometric slabs in vacuum, at 0 K, with the film strained to the substrate. Indices are on the axes of each space group's standard setting. Each crystal was relaxed beforehand in r²SCAN+rVV10 in VASP. The learned potential PET-MAD ranked its faces and endings, and with D3 chose the arrangement, and but for magnetic metals and some other magnets set the film's thinning and inner displacements and each slab's far face, which DFT holds as they are. r²SCAN+rVV10 in our DFT code (PAW, 480 eV, dipole correction) relaxed up to 6 Å on each side of the interface, and the same atoms of each slab alone, for up to three pairs of endings. The values are those of the pair with the highest work of separation less the cost of its two cuts, which is the potential's less what the bare slabs gain in DFT. Band edges are those of the unstrained bulk crystals in HSE06, plus any spin–orbit shift from r²SCAN in VASP, lined up by the atoms' potentials in each slab's middle, and followed to the interface along any field there.", "check_against_measurements": {"summary": "The valence offsets were compared with published measurements on 103 pairs, whatever face was measured, and the conduction offsets on 40, many of them derived from measured gaps. They were 0.91 and 0.93 eV off (root mean square). Half of the valence offsets were within 0.38 eV, but 19 missed by over 1 eV, and the worst by 3.9 eV. Sorted afterwards, those with a face that is said to be made neutral by a partly filled plane, or with a warning of a field, did no better than predicting no change, and those with a gap of over 6 eV were about 1.2 eV off. The work and the dipole are unchecked. About a fifth of the library was added after this comparison: most of its magnets, ordered alloys and semimetals, every crystal of over 24 atoms, and those with Pr, Nd or a noble gas.", "properties": {"valence offset": {"bar": "missed, with a mean error in a change of 0.92 eV, against a bar of 0.35 and 1.76 for predicting no change", "least_change_taken_as_resolved": "0.95 eV"}, "conduction offset": {"bar": "missed, with a mean error in a change of 0.70 eV, against a bar of 0.35 and 1.42 for predicting no change", "least_change_taken_as_resolved": "0.95 eV"}}}, "warnings": ["Under this face, Ga₂AsP's ordered cell has planes with unlike shares of As and P, where a random alloy's are alike. So its bare levels and the values belong to this ordering and ending, and needn't be the alloy's.", "Ga₂AsP is a small ordered cell, which stands for a crystal whose mixed atoms are usually disordered. Its gap and band edges may differ from a random one's by a few tenths of an eV.", "Nothing tests how far the two crystals would react in time, or whether this interface could be grown. Other faces, endings or oxygen contents can give very different values."], "caution": "Some of these results are doubtful; see the notes after them.", "substrate": {"formula": "Ga2AsP", "space_group": "P-4m2", "lattice_lengths_A": [3.912, 3.912, 5.561], "face": "(100)", "cells_in_the_ending": 1, "outer_planes_before_relaxing": "GaP, GaAs at 2.0 Å", "on_the_relaxed_bare_face": "each element's outermost atom lies at a depth of 0.0 Å for P, 0.5 Å for Ga and 2.1 Å for As", "hse06_gap_eV": 1.76, "r2scan_rvv10_gap_without_spin_orbit_coupling_eV": 1.45, "spin_orbit_coupling_included": true, "bare_ionisation_energy_eV": 5.4, "bare_electron_affinity_eV": 3.64}, "film": {"formula": "GeSe", "space_group": "Pnma", "lattice_lengths_A": [10.904, 3.785, 4.571], "face": "(001)", "cells_in_the_ending": 1, "outer_planes_before_relaxing": "Ge, Se₂ at 1.8 Å, Ge at 2.3 Å", "on_the_relaxed_bare_face": "each element's outermost atom lies at a depth of 0.0 Å for Ge and 1.2 Å for Se", "note": "The lattice lengths are the unstrained crystal's, and the bare levels the strained film's.", "hse06_gap_eV": 1.33, "r2scan_rvv10_gap_without_spin_orbit_coupling_eV": 1.04, "spin_orbit_coupling_included": true, "bare_ionisation_energy_eV": 4.83, "bare_electron_affinity_eV": 3.5}, "fit": "1 cell of GeSe(001) on 2 of Ga₂AsP(100), with [010] along [010], in 43.5 Å² and 88 atoms; the film is strained by +3.4% and +2.0% in the plane and −3.5% along its normal", "values": {"valence_offset_eV": 0.08, "conduction_offset_eV": -0.34, "work_of_separation_J_per_m2": 0.62, "shortest_distance_across_A": 2.43, "interface_dipole_eV": -0.49, "alignment": "between types I and II, as the two valence edges are nearly level"}, "standard_errors": {}, "definitions": {"valence_offset_eV": "The film's valence edge less the substrate's.", "conduction_offset_eV": "The film's conduction edge less the substrate's.", "work_of_separation_J_per_m2": "The energy to part the interface into two relaxed slabs, with the film still strained.", "shortest_distance_across_A": "The shortest distance between an atom of the substrate and one of the film.", "interface_dipole_eV": "How far joining raises the film's levels against the substrate's, from where a common vacuum level puts them."}, "search": ["the learned potential PET-MAD, with D3's dispersion, relaxed 32 placings of 2 pairs of endings, and has a work of separation of 0.59 J/m² for this one", "Ga₂AsP ends, before relaxing and in one cell of its face, in GaP, GaAs at 2.0 Å", "GeSe ends, before relaxing and in one cell of its face, in Ge, Se₂ at 1.8 Å, Ge at 2.3 Å", "Ga₂AsP's indices are on its ordered cell's axes, and its (100) is the (110) face of its parent zincblende"], "other_endings": ["in the same DFT with Ga₂AsP ending in GaAs, GaP at 2.0 Å, which ranks 0.09 J/m² behind: valence offset +0.11 eV, conduction offset −0.32 eV, dipole −0.45 eV and work of separation 0.53 J/m², with a bare ionisation energy of 5.39 eV for Ga₂AsP and Se–Ga nearest across (its joined cell's furthest atom, of Se, moved 1.73 Å; less sure, for a rearranged joined cell)"], "bonding": "shortest distance across 2.43 Å (Ge–P, the film's atom first); contacts within 1.17 times their covalent radii and 0.7 Å of both atoms' shortest: Ge–P 2.3 per nm² at 2.43 Å, Se–Ga 2.3 per nm² at 2.45 Å", "structure": {"cell_A": [[3.912, 0.0, 0.0], [0.0, 11.122, 0.0], [0.0, 0.0, 60.48]], "symbols": "Ga As Ga P Ga As Ga P Ga As Ga P Ga As Ga P Ga As Ga P Ga As Ga P Ga As Ga P Ga As Ga P Ga As Ga P Ga As Ga P Ga As Ga P Ga As Ga P Ge Se Se Ge Ge Se Se Ge Ge Se Se Ge Ge Se Se Ge Ge Se Se Ge Ge Se Se Ge Ge Se Se Ge Ge Se Se Ge Ge Se Se Ge Ge Se Se Ge", "substrate_atoms": 48, "positions_from_the_learned_potential_A": [[1.96, 4.55, 8.14], [0.0, 0.17, 7.4], [0.01, 1.43, 9.53], [1.96, 2.78, 9.67], [1.96, 4.15, 11.62], [0.0, 0.04, 11.56], [0.0, 1.44, 13.55], [1.96, 2.78, 13.55], [1.96, 4.12, 15.51], [0.0, 0.0, 15.51], [0.0, 1.44, 17.46], [1.96, 2.78, 17.46], [1.96, 4.12, 19.42], [0.0, 0.0, 19.42], [0.0, 1.44, 21.37], [1.96, 2.78, 21.37], [1.96, 4.12, 23.33], [0.0, 0.0, 23.33], [0.02, 1.37, 25.34], [1.97, 2.71, 25.23], [1.9, 4.12, 27.09], [0.01, 0.01, 27.37], [3.74, 1.56, 29.27], [1.72, 2.94, 29.14], [1.96, 10.11, 8.14], [0.0, 5.73, 7.4], [0.01, 7.0, 9.53], [1.96, 8.34, 9.67], [1.96, 9.71, 11.62], [0.0, 5.6, 11.56], [0.0, 7.0, 13.55], [1.96, 8.34, 13.55], [1.96, 9.68, 15.51], [0.0, 5.56, 15.51], [0.0, 7.0, 17.46], [1.96, 8.34, 17.46], [1.96, 9.68, 19.42], [0.0, 5.56, 19.42], [0.0, 7.0, 21.37], [1.96, 8.34, 21.37], [1.96, 9.68, 23.33], [0.0, 5.56, 23.33], [3.88, 7.05, 25.25], [1.93, 8.4, 25.32], [2.0, 9.64, 27.4], [3.88, 5.54, 27.14], [0.26, 7.11, 28.97], [2.18, 8.36, 29.39], [0.72, 9.04, 53.08], [2.68, 10.03, 51.72], [0.71, 6.83, 51.85], [2.68, 1.45, 51.31], [2.67, 7.1, 50.18], [0.72, 1.24, 49.66], [2.67, 4.61, 49.65], [0.72, 9.83, 49.05], [0.71, 4.38, 47.97], [2.67, 10.13, 47.4], [0.72, 6.86, 47.35], [2.68, 1.5, 46.88], [2.68, 7.06, 45.65], [0.72, 1.29, 45.18], [2.67, 4.57, 45.14], [0.72, 9.92, 44.68], [0.72, 4.36, 43.44], [2.67, 10.13, 42.99], [0.72, 6.86, 42.94], [2.68, 1.5, 42.47], [2.68, 7.06, 41.24], [0.72, 1.29, 40.77], [2.67, 4.57, 40.72], [0.72, 9.92, 40.26], [0.72, 4.36, 39.03], [2.67, 10.13, 38.57], [0.72, 6.86, 38.52], [2.68, 1.5, 38.05], [2.68, 7.06, 36.83], [0.72, 1.29, 36.36], [2.76, 4.54, 36.34], [0.59, 9.96, 35.78], [0.83, 4.3, 34.68], [2.49, 10.06, 34.08], [0.87, 6.83, 34.23], [2.17, 1.11, 32.78], [2.85, 7.21, 32.61], [0.11, 0.22, 31.31], [2.97, 4.6, 32.0], [1.1, 4.9, 30.41]], "relaxed_positions_A": [[1.96, 4.55, 8.14], [0.0, 0.17, 7.4], [0.01, 1.43, 9.53], [1.96, 2.78, 9.67], [1.96, 4.15, 11.62], [0.0, 0.04, 11.56], [0.0, 1.44, 13.55], [1.96, 2.78, 13.55], [1.96, 4.12, 15.51], [0.0, 0.0, 15.51], [0.0, 1.44, 17.46], [1.96, 2.78, 17.46], [1.96, 4.12, 19.42], [0.0, 0.0, 19.42], [0.0, 1.44, 21.37], [1.96, 2.78, 21.37], [1.96, 4.12, 23.33], [0.0, 0.0, 23.33], [0.01, 1.38, 25.33], [1.96, 2.73, 25.24], [1.89, 4.12, 27.11], [-0.02, 0.02, 27.37], [3.76, 1.56, 29.29], [1.74, 2.94, 29.15], [1.96, 10.11, 8.14], [0.0, 5.73, 7.4], [0.01, 7.0, 9.53], [1.96, 8.34, 9.67], [1.96, 9.71, 11.62], [0.0, 5.6, 11.56], [0.0, 7.0, 13.55], [1.96, 8.34, 13.55], [1.96, 9.68, 15.51], [0.0, 5.56, 15.51], [0.0, 7.0, 17.46], [1.96, 8.34, 17.46], [1.96, 9.68, 19.42], [0.0, 5.56, 19.42], [0.0, 7.0, 21.37], [1.96, 8.34, 21.37], [1.96, 9.68, 23.33], [0.0, 5.56, 23.33], [3.88, 7.05, 25.26], [1.93, 8.4, 25.32], [1.97, 9.65, 27.39], [3.86, 5.55, 27.17], [0.21, 7.16, 28.99], [2.13, 8.4, 29.4], [0.74, 9.02, 53.07], [2.7, 10.01, 51.71], [0.73, 6.81, 51.85], [2.7, 1.43, 51.31], [2.69, 7.09, 50.17], [0.74, 1.22, 49.66], [2.69, 4.6, 49.65], [0.74, 9.81, 49.05], [0.73, 4.36, 47.97], [2.69, 10.11, 47.39], [0.74, 6.84, 47.34], [2.7, 1.49, 46.87], [2.7, 7.05, 45.65], [0.74, 1.27, 45.18], [2.69, 4.55, 45.13], [0.74, 9.9, 44.67], [0.74, 4.35, 43.44], [2.69, 10.11, 42.98], [0.74, 6.84, 42.93], [2.7, 1.49, 42.46], [2.7, 7.05, 41.24], [0.74, 1.27, 40.76], [2.69, 4.55, 40.72], [0.74, 9.9, 40.26], [0.74, 4.35, 39.03], [2.69, 10.11, 38.57], [0.74, 6.84, 38.52], [2.7, 1.49, 38.05], [2.7, 7.05, 36.82], [0.74, 1.27, 36.35], [2.79, 4.53, 36.35], [0.59, 9.94, 35.77], [0.85, 4.28, 34.68], [2.5, 10.05, 34.07], [0.95, 6.8, 34.22], [2.21, 1.12, 32.79], [2.92, 7.09, 32.56], [0.16, 0.21, 31.31], [3.01, 4.49, 32.05], [1.15, 4.91, 30.44]], "largest_force_eV_per_A": 0.021}, "notes_on_the_results": {"warnings": ["The joined cell has rearranged, moving an atom of Se in GeSe by 1.4 Å, and another search could end elsewhere.", "The calculated cell of GeSe differs in shape from its measured one by over 5%, so the fit and the strains may not be the real crystal's."]}, "run_times": ["structure search with the learned potential PET-MAD and D3 (88 atoms): 137 s on 16 vCPUs (Intel Xeon).", "r²SCAN+rVV10 potentials and edges of a bulk crystal in our DFT code, 2 runs (4 to 8 atoms): 7 s each on 16 vCPUs (AMD EPYC, Intel Xeon).", "HSE06 band edges of a bulk crystal in our DFT code, 2 runs (4 to 8 atoms): 6 to 10 s each on 16 vCPUs (AMD EPYC).", "r²SCAN+rVV10 relaxation of a slab in our DFT code, 5 runs (40 to 88 atoms): 34 to 348 s each on 16 vCPUs (AMD EPYC, Intel Xeon).", "r²SCAN+rVV10 single point of a slab in our DFT code, 5 runs (40 to 88 atoms): 27 to 172 s each on 16 vCPUs (AMD EPYC, Intel Xeon)."]}